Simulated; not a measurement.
{"formula": "Ba2CuAl4Si3", "space_group": "P-4m2", "property": "electric field gradients and quadrupole couplings", "method": {"name": "r²SCAN", "program": "dft", "known_error": "In our tests on 74 crystals, 83 quadrupole couplings of various elements lay typically 10% from the measured ones, and within 25% four times in five, though small ones can be far off."}, "notes": ["The gradients are for atoms at rest. Vzz is the tensor's principal value of largest size. A coupling is the size of eQVzz/h, for the isotope's tabulated quadrupole moment Q (Stone, IAEA, INDC(NDS)-0833, 2021). A site's number counts its element's sites in the structure's order."], "caution": "Some of these results are doubtful; see the notes after them.", "values": {"sites": {"Ba": {"Vzz_1e21_V_per_m2": -3.46, "asymmetry": 0.46, "isotope": "137Ba", "quadrupole_coupling_size_MHz": 19.7, "highest_NQR_line_MHz": 10.2}, "Cu": {"Vzz_1e21_V_per_m2": -4.58, "asymmetry": 0.0, "Vzz_axis": "along c", "isotope": "63Cu", "quadrupole_coupling_size_MHz": 24.4, "highest_NQR_line_MHz": 12.2}, "Al1": {"Vzz_1e21_V_per_m2": -1.27, "asymmetry": 0.0, "isotope": "27Al", "quadrupole_coupling_size_MHz": 4.49, "highest_NQR_line_MHz": 1.35}, "Al2": {"Vzz_1e21_V_per_m2": -1.11, "asymmetry": 0.0, "isotope": "27Al", "quadrupole_coupling_size_MHz": 3.93, "highest_NQR_line_MHz": 1.18}, "Al3": {"Vzz_1e21_V_per_m2": -1.76, "asymmetry": 0.83, "isotope": "27Al", "quadrupole_coupling_size_MHz": 6.25, "highest_NQR_line_MHz": 1.7}, "Si1": {"Vzz_1e21_V_per_m2": -3.37, "asymmetry": 0.0}, "Si2": {"Vzz_1e21_V_per_m2": 0.18, "asymmetry": 0.97}}}, "structure": {"cell": {"a": 4.505, "c": 10.505}, "sites": [["Ba", "2g", 0, 0.5, 0.2435], ["Cu", "1a", 0, 0, 0], ["Al", "1c", 0.5, 0.5, 0.5], ["Al", "1d", 0, 0, 0.5], ["Al", "2g", 0, 0.5, 0.8838], ["Si", "1b", 0.5, 0.5, 0], ["Si", "2g", 0, 0.5, 0.6247]], "relaxed_in": "r²SCAN", "starting_structure": "a calculated one from the Alexandria database"}, "ground_state": {"method": "r²SCAN", "program": "dft", "energy_above_hull_meV_per_atom": 105, "magnetic_order": "none"}, "notes_on_the_results": {"notes": ["By Löwdin's projections, Cu's d orbitals hold 9.72 electrons, and dxy + dx²−y² − (dxz + dyz)/2 − dz² is +0.01, with z along the axis of Vzz. These counts move charge from anions to cations, so they compare only between sites with like neighbours, and to about 0.03 electron. A positive imbalance makes Vzz more positive, but uneven p orbitals, which aren't counted, often outweigh it.", "At Ba, Al1, Al2, Al3, Si1 and Si2, a coarser mesh of k-points may change the gradient by up to a quarter, or by 0.04 × 10²¹ V/m² where it is small.", "Where the asymmetry is near 1, Vzz's sign and axis say little."]}, "run_times": {"this_property": ["r²SCAN single point with electric field gradients (10 atoms, 1,960 k-points): 31 s on 16 vCPUs (Intel Xeon).", "r²SCAN single point with electric field gradients (10 atoms, 864 k-points): 41 s on 4 vCPUs (Intel Xeon).", "r²SCAN single point (10 atoms, 432 k-points): 43 s on 4 vCPUs (Intel Xeon).", "Together these used 14 vCPU-minutes."]}}